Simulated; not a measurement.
{"formula": "AgPdAsO6", "space_group": "P-31c", "property": "magnetic ordering temperature, exchange couplings and magnons", "method": {"name": "r²SCAN fit to collinear orders' energies, with a classical Monte Carlo", "program": "The DFT code and UppASD 6.0.2", "known_error": "Our tests had too few crystals with such spins to give its error."}, "notes": ["These values belong to the calculated collinear order, which may well not be the real one, and another order would have others.", "The couplings are from the energies of collinear orders, with the relaxed crystal held. 11 runs were made, in cells of up to 36 atoms. The k-meshes have 48 to 144 points.", "The magnons are from linear spin-wave theory without anisotropy.", "The Curie–Weiss temperature is much rougher than an ordering temperature, and can have the wrong sign where couplings compete.", "A coupling's neighbours are the number of such pairs that an atom of its first site has, on average.", "With the same couplings, quantum spins S would have mean-field and Curie–Weiss temperatures (S + 1)/S times as large as these classical ones.", "The remaining notes are on the crystal's structure and ground state.", "r²SCAN can choose the wrong magnetic order, or give one to a crystal that really has none."], "caution": "The crystal's structure or ground state is in some doubt; see the notes after the results.", "values": {"neel_temperature_K": 327, "mean_field_temperature_K": 391, "curie_weiss_temperature_K": -191, "model_keeps_the_order": true, "magnon_bandwidth_meV": 132, "fastest_magnon_speed_km_per_s": 61, "slowest_magnon_speed_km_per_s": 50, "mean_spins_with_what_they_induce_μB": {"Ag": 1.7}, "chief_couplings": [{"pair": "Ag–Ag", "distance_Å": 4.56, "neighbours": 2, "spins": "opposed", "J_meV": -8.4}, {"pair": "Ag–Ag", "distance_Å": 5.0, "neighbours": 6, "spins": "parallel", "J_meV": 4.3}, {"pair": "Ag–Ag", "distance_Å": 6.77, "neighbours": 6, "spins": "opposed", "J_meV": -9.8}]}, "structure": {"cell": {"a": 5.002, "c": 9.12}, "sites": [["Ag", "2b", 0, 0, 0], ["Pd", "2c", "1/3", "2/3", 0.25], ["As", "2d", "2/3", "1/3", 0.25], ["O", "12i", 0.0197, 0.3772, 0.6353]], "relaxed_in": "r²SCAN", "starting_structure": "a calculated one from the Alexandria database"}, "ground_state": {"method": "r²SCAN", "program": "dft", "energy_above_hull_meV_per_atom": 92, "magnetic_order": "antiferromagnetic", "kind_of_order_is_decided_in_this_method": false}, "notes_on_the_results": {"notes": ["They are fitted to E = −Σ J e·e over pairs of unit vectors, so a positive J favours parallel spins. There are 4 couplings, out to 9.1 Å, which take in those of longer bonds. Of the couplings, 1 is too small to tell from none, and taken as none. The fit has no separate term for 2 bonds within that reach, the shortest at 6.77 Å, so their couplings are either missing or taken in by others. The fit misses the energies by 2.0 meV per spin, where those energies span 76 meV per spin. So large a misfit could hide weak couplings that matter, so the results are rough. Divalent silver is like divalent copper, for which KCuF₃ came out over four times too warm, and it has hardly been tested here.", "All of one atom's couplings add up to: Ag +101 meV. In such a sum each counts as positive where it favours this order. In the model, parallel spins lie 75 meV per spin above this order, with the structure held.", "In the model this order is stable against every small turn, so no spiral, canting or other order lies lower.", "The remaining notes are on the crystal's structure and ground state.", "The magnetic order is undecided, since the states that were compared may fill their orbitals differently.", "Without a U, the gap in r²SCAN of a compound with moments on an open d shell can be several times too narrow."]}, "run_times": {"this_property": ["r²SCAN single point, 10 runs (spin-polarised): from 9 s (18 atoms, 144 k-points) to 33 s (36 atoms, 48 k-points) on 16 vCPUs (AMD EPYC), summing to 3.6 min.", "r²SCAN single point (18 atoms, 144 k-points, spin-polarised): 25 s on 4 vCPUs (AMD EPYC).", "UppASD, classical Heisenberg Monte Carlo temperature scan with the model's ground state and spin waves (2 spins and 14 couplings per cell, supercells of some thousands of spins): 23 s on 16 vCPUs (AMD EPYC).", "Together these used 65 vCPU-minutes."]}}